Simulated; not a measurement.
{"formula": "SrCaAuSb", "space_group": "F-43m", "property": "refractive index and optical absorption", "method": {"name": "r²SCAN+rVV10 by independent particles, moved to HSE06's gap, without excitons, local fields, phonons or spin–orbit coupling", "program": "dft", "known_error": "In our tests on 54 crystals with direct gaps over 1.2 eV, it missed the refractive index measured below the gap by 3% on average, while Abbe numbers were about a quarter too high, and absorption near the edge was often only half the measured."}, "notes": ["The remaining notes are on the crystal's structure and ground state.", "Without spin–orbit coupling, a narrow gap in r²SCAN+rVV10 of a compound of Sb, Te, Hg or Tl can be too wide as well as too narrow.", "With spin–orbit coupling a gap in r²SCAN+rVV10 is usually too narrow, so it needn't be nearer the real one than the gap without."], "caution": "Some of these results are doubtful; see the notes after them.", "values": {"refractive_index_at_long_wavelengths": 5.04, "electronic_permittivity": 25.4, "refractive_index_at_589_nm": 3.61, "abbe_number": null, "onset_of_direct_absorption_at_1_per_μm_eV": 0.72, "onset_above_band_gap_eV": 0.01, "onset_of_direct_absorption_at_10_per_μm_eV": 0.9, "direct_absorption_at_589_nm_per_μm": 61, "efficiency_of_an_ideal_solar_cell_0.5_μm_thick_by_direct_absorption_percent": 24.0}, "structure": {"cell": {"a": 7.646}, "sites": [["Sr", "4a", 0, 0, 0], ["Ca", "4b", 0.5, 0.5, 0.5], ["Au", "4c", 0.25, 0.25, 0.25], ["Sb", "4d", 0.75, 0.75, 0.75]], "relaxed_in": "r²SCAN+rVV10", "starting_structure": "a calculated one from the Alexandria database"}, "ground_state": {"method": "r²SCAN+rVV10", "program": "dft", "energy_above_hull_meV_per_atom": 47, "magnetic_order": "none"}, "notes_on_the_results": {"notes": ["Every transition is moved down by 0.08 eV, which makes the least direct gap 0.72 eV, as in HSE06. That is also its band gap.", "The transition across r²SCAN+rVV10's least direct gap, at L, is allowed: its Kane energy 2|p|²/m is 7.52 eV, as a mean over polarisations. That is summed over the 3 transitions within about 0.03 eV of the lowest.", "Up to 8 eV, the mean ε₂, smoothed, has peaks of 50 at 1.2 eV, 20 at 2.2 eV and 8.2 at 5.9 eV.", "Light of 589 nm lies above the direct gap, so the index there is the real part of a complex one, which we haven't tested and which can change fast with the wavelength. The index doesn't rise from 656 nm to 486, where it is 3.25 and 2.57, so it has no Abbe number.", "Sunlight (AM1.5G) offers 59.7 mA/cm² above the band gap of 0.72 eV, of which a film 500 nm thick on a mirror, with no reflection at its front, absorbs 59.1. With only the radiative loss of a perfect absorber with that gap, a film's efficiency would be 24.0%.", "Spin–orbit coupling, which is left out, narrows the least direct gap by 0.23 eV, and may move the onsets by as much. A solar cell's efficiency could be far from this one.", "The onsets share the error of HSE06's gap. In our tests on 27 semiconductors to which it gave under 1 eV, HSE06 missed the measured gap by 0.2 eV on average."]}, "run_times": {"this_property": ["HSE06 single point with band energies (4 atoms, 5×5×5 k-mesh, bands at 4 k-points): 16 s on 16 vCPUs (AMD EPYC).", "r²SCAN+rVV10 single point with independent-particle optics, 2 runs (4 atoms, 7×7×7 k-mesh): 10 s (1 k-point for the optics, 17 empty bands) and 46 s (31 empty bands) on 4 vCPUs (AMD EPYC).", "Together these used 8.0 vCPU-minutes."]}}